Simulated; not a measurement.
{"formula": "MoAs", "space_group": "Pnma", "property": "optical response and colour of a metal", "method": {"name": "r²SCAN", "program": "dft", "known_error": "In our tests on 21 metals, its reflectance near 633 nm missed the measured one by 4 percentage points in the median, but by 19 to 28 in copper, TiN and AuAl₂, and in an earlier test by 38 in VN."}, "notes": ["The spectrum is that of independent particles, without local fields or spin–orbit coupling. The free electrons' damping isn't calculated, but taken as 0.1 eV. The transitions between bands are smeared by 0.1 eV, and their lifetimes, which would smooth peaks and dips, are left out.", "A reflectance is a flat surface's at normal incidence, and the colour is that of its mirror reflection in daylight. They and ε are means over polarisations. The film is free-standing and has that mean ε, and the sunlight is AM1.5G. The sphere is far smaller than the wavelength, and a value for a range is a mean over photon energy. The dip is the lowest clear local minimum from 390 to 750 nm, and its place is only rough.", "The lowest plasmon is taken as the first energy at which ε₁ rises through zero with an ε₂ under 2, or under 5 if that zero is sharp. The strongest peak of energy loss can lie far higher. Over 8 eV ε₁ often grazes zero, so the plasmon can be many eV wide, and another zero could have counted. Its energy hasn't been tested against measurement.", "The remaining notes are on the crystal's structure and ground state.", "A real form can lie above another if it is made at high pressure or temperature. DFT can also misrank two forms, as r²SCAN puts rutile above anatase, and hcp Co above bcc."], "caution": "The crystal's structure or ground state is in some doubt; see the notes after the results.", "values": {"unscreened_plasma_energy_of_free_electrons_eV": 3.07, "least_unscreened_plasma_energy_over_polarisations_eV": 2.44, "polarisation_of_plasmon_and_onset": "along a", "lowest_plasmon_eV": 22.4, "interband_onset_eV": null, "reflectance_percent": {"450 nm": 50, "550 nm": 44, "633 nm": 51, "650 nm": 52}, "permittivity_at_633_nm": {"ε1": 3.3, "ε2": 19}, "dip_in_reflectance": {"wavelength_nm": 540, "reflectance_percent": 44}, "interband_ε2": {"0.5 eV": 49, "0.75 eV": 42, "1 eV": 36, "1.25 eV": 31, "1.5 eV": 28, "2 eV": 18, "3 eV": 15, "5 eV": 16}, "colour_CIELAB": {"L*": 73, "a*": 5, "b*": -3, "C*": 6}, "sunlight_absorbed_by_an_opaque_piece_percent": 46, "daylight_through_a_10_nm_film_percent": 27, "width_of_hyperbolic_range_eV": 0.0, "absorption_of_a_small_sphere_in_water_um2_per_um3": {"400 to 700 nm": 12, "700 to 1350 nm": 4.6}, "mean_interband_ε2_from_800_to_2500_nm": 36}, "structure": {"cell": {"a": 6.039, "b": 3.381, "c": 6.372}, "sites": [["Mo", "4c", 0.0143, 0.25, 0.1823], ["As", "4c", 0.1891, 0.25, 0.5698]], "relaxed_in": "r²SCAN", "starting_structure": "a calculated one from the Materials Project"}, "ground_state": {"method": "r²SCAN", "program": "dft", "energy_above_hull_meV_per_atom": 44, "magnetic_order": "none"}, "notes_on_the_results": {"notes": ["The free electrons' plasma energy is 3.07 eV (3.4 along a, 3.3 along b and 2.4 along c). The plasmon is given for light polarised along a, where the crystal conducts best. That polarisation's ε₁ first rises through zero at 0.67 eV, but with an ε₂ of 47 that is too damped to count as a plasmon. The lowest zero that is sharp, or has little loss, is the plasmon at 22.40 eV.", "Up to 8 eV, the mean ε₂ of the transitions between bands has a local peak of 21 at 2.7 eV. For light polarised along a, the ε₂ of the transitions between bands is already over 1 at 0.3 eV, the lowest energy that is looked at, so no onset is given. A clear window, in which it stays under 1 just above the plasmon, is looked for only where the plasmon lies under 5 eV.", "At 633 nm, by axis, ε is 2.5 + 16i along a, −0.95 + 20i along b and 8.4 + 23i along c. Depending on the polarisation, it reflects 47% along a, 54% along b and 52% along c, a contrast of 7 points.", "The absorption of a small sphere of it in water has no strong, clear peak between 0.5 and 5 eV, but rises to 30 μm² per μm³ by 5 eV. The sphere's plasmon needs ε₁ near −3.5 and a small ε₂.", "From 5.04 eV to 5.81 eV, ε₁ is negative for one polarisation and positive for another, and that is the widest of several such stretches. But to count as hyperbolic it has to be larger in size than ε₂ in both, and no such range is 0.05 eV wide. Within that stretch it comes nearest at 5.28 eV, where ε is −2.6 + 20i along a, 0.32 + 13i along b and 1.9 + 14i along c.", "The remaining notes are on the crystal's structure and ground state.", "Another structure of this formula, one built by analogy with a form of MoP, in space group P-6m2, lies 6 meV per atom below the crystal."]}, "run_times": {"this_property": ["r²SCAN single point with independent-particle optics (8 atoms, 450 k-points, 60 empty bands): 8.8 min on 4 vCPUs (AMD EPYC)."]}}